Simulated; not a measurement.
{"formula": "SrCoRuP2", "space_group": "I-4m2", "property": "plasma frequency and Fermi velocity", "method": {"name": "r²SCAN", "program": "The DFT code and BoltzTraP2 26.3.1", "known_error": "In our tests on 28 metals, its plasma frequencies missed the measured ones by 13% in the median and were mostly too high, most of all in the magnets Fe and FeSn, at 1.7 and 2.6 times the measured."}, "notes": ["BoltzTraP2 interpolated the bands from 210 irreducible k-points. The sums over the Fermi surface are at 300 K, without spin–orbit coupling. The plasma frequency is Drude's, unscreened. All electrons are taken to have one mean free path λ, which isn't calculated. Correlations that make electrons heavier are left out.", "The remaining notes are on the crystal's structure and ground state.", "r²SCAN puts the magnetic metals Cr, Fe and Co too low in energy beside many of their compounds, so one that has been made can seem unstable, most of all where that element is among its competing phases."], "structure": {"cell": {"a": 3.842, "c": 11.838}, "sites": [["Sr", "2a", 0, 0, 0], ["Co", "2c", 0, 0.5, 0.25], ["Ru", "2d", 0, 0.5, 0.75], ["P", "4e", 0, 0, 0.3508]], "relaxed_in": "r²SCAN", "starting_structure": "a calculated one from the Alexandria database"}, "values": {"plasma_frequency_eV": 3.44, "rms_fermi_velocity_1e5_m_per_s": 4.82, "resistivity_times_mean_free_path_1e-16_ohm_m2": 21.7, "lowest_plasma_frequency_eV": 2.04, "highest_plasma_frequency_eV": 3.96, "resistivity_times_mean_free_path_along_best_axis_1e-16_ohm_m2": 16.8, "resistivity_times_mean_free_path_along_worst_axis_1e-16_ohm_m2": 50.7}, "ground_state": {"method": "r²SCAN", "program": "dft", "energy_above_hull_meV_per_atom": 12, "magnetic_order": "none"}, "notes_on_the_results": {"notes": ["The plasma frequency is 3.96 eV in the ab plane and 2.04 along c, with a root mean square of 3.44. On their own k-mesh, these sums have 0.34 states per eV and atom at the Fermi level.", "The resistivity times λ is 16.8 × 10⁻¹⁶ Ω m² in the ab plane and 50.7 along c, with a harmonic mean of 21.7."]}, "run_times": {"this_property": ["r²SCAN single point with band energies, 3 runs (5 atoms, 512 k-points): from 13 s (bands at 87 k-points) to 26 s (bands at 210 k-points) on 4 vCPUs (AMD EPYC), summing to 61 s.", "BoltzTraP2, band interpolation and Boltzmann transport, 2 runs (5 atoms, 4 bands): 4 s (87 irreducible k-points) and 4 s (210 irreducible k-points) on 4 vCPUs (AMD EPYC).", "Together these used 4.6 vCPU-minutes."]}}